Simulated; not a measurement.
{"formula": "Ba2Pd3As", "space_group": "Pmm2", "property": "relaxed structure and formation energy", "method": {"name": "r²SCAN", "program": "dft", "known_error": "On alloys and other crystals with few anions or none in our tests, it missed measured formation enthalpies by 0.05 eV per atom and volumes by 1.5% on average. Its competing phases and elements may have used any of our builds. Put on one zero, their energies agreed within 0.13 meV per atom in nine of ten, but about one magnetic run in fifty ended in another state."}, "notes": ["A learned potential took the relaxation's first steps, and DFT finished it. No distortion of lower symmetry was looked for, except any that an order of spins or orbitals brings, so the crystal may be unstable against one.", "The hull is built from a list of measured and predicted phases of these elements, in the same method. Most of those were relaxed by a learned potential and then loosely by DFT, which in a few left the potential's cell as it was.", "In our tests the cohesive energies of 22 transition metals missed by 0.4 eV per atom on average, and a compound carries its elements' errors in proportion.", "The states at the Fermi level are averaged over about 0.1 eV.", "A label such as Ba1 counts that element's sites, in the structure's order.", "The formation energy is relative to bcc Ba, fcc Pd (ferromagnetic in r²SCAN, unlike the real metal; the moments lower that metal by about 10 meV per Pd atom) and black As (not its usual form).", "Our list of phases has no other structure of this formula, so none was compared."], "values": {"formation_energy_eV_per_atom": -0.762, "energy_above_hull_meV_per_atom": 96, "cohesive_energy_eV_per_atom": 3.97, "band_gap_eV": 0.0, "states_at_fermi_level_per_eV_per_atom": 0.45, "unenhanced_sommerfeld_coefficient_mJ_per_K2_per_mol_of_atoms": 1.06, "density_g_per_cm3": 7.06, "volume_Å3_per_atom": 26.2, "magnetic_order": "none", "dimensions_of_bonding": 3, "is_polar": true, "nearest_neighbours_Å": {"Pd–As": 2.46, "Pd–Pd": 2.64, "Ba–Pd": 3.34}, "neighbours": {"Ba1": "8 Pd (4 at 3.34, 2 at 3.45 and 2 at 3.49 Å) and 4 As at 3.47 Å", "Ba2": "10 Pd (4 at 3.40, 4 at 3.48 and 2 at 3.62 Å) and 2 As at 3.45 Å", "Pd1": "3 Pd (1 at 2.64 and 2 at 2.68 Å) and 6 Ba (4 at 3.40 and 2 at 3.49 Å)", "Pd2": "2 As at 2.46 Å, 1 Pd at 2.64 Å and 6 Ba (2 at 3.45 and 4 at 3.48 Å)", "Pd3": "1 As at 2.47 Å, 2 Pd at 2.68 Å and 6 Ba (4 at 3.34 and 2 at 3.62 Å)", "As": "3 Pd (2 at 2.46 and 1 at 2.47 Å) and 6 Ba (2 at 3.45 and 4 at 3.47 Å)"}, "lowest_mixture_of_other_formulas": [{"formula": "BaPd2", "space_group": "Fd-3m", "share_of_atoms": 0.5, "formation_energy_eV_per_atom": -0.648, "structure_is_from": "the Materials Project"}, {"formula": "BaPdAs", "space_group": "P-6m2", "share_of_atoms": 0.5, "formation_energy_eV_per_atom": -1.069, "structure_is_from": "the Materials Project"}], "energy_above_that_mixture_meV_per_atom": 96}, "structure": {"cell": {"a": 4.347, "b": 4.62, "c": 7.828}, "sites": [["Ba", "1a", 0, 0, 0], ["Ba", "1c", 0.5, 0, 0.4907], ["Pd", "1b", 0, 0.5, 0.3347], ["Pd", "1b", 0, 0.5, 0.672], ["Pd", "1d", 0.5, 0.5, 0.134], ["As", "1d", 0.5, 0.5, 0.8188]], "relaxed_in": "r²SCAN", "before_relaxation": {"source": "a calculated one from the Alexandria database", "space_group": "Pmm2", "cell": {"a": 4.418, "b": 4.652, "c": 7.875}, "sites": [["Ba", "1a", 0, 0, 0], ["Ba", "1c", 0.5, 0, 0.4901], ["Pd", "1b", 0, 0.5, 0.3341], ["Pd", "1b", 0, 0.5, 0.6748], ["Pd", "1d", 0.5, 0.5, 0.133], ["As", "1d", 0.5, 0.5, 0.8175]]}}, "notes_on_the_results": {"notes": ["Through its 4 As, Ba1 shares edges with 6 Ba, and corners with 8 Ba (Ba–As–Ba 132 to 138°). Through its 2 As, Ba2 shares edges with 2 Ba, and corners with 6 Ba (Ba–As–Ba 84 to 138°). That count leaves out Pd.", "No lower state came from starting with parallel or opposed spins."]}, "run_times": {"relaxation_and_ground_state": ["The learned potential PET-MAD, first guess at the structure, which DFT may not use (6 atoms): 14 s on 4 vCPUs (AMD EPYC).", "r²SCAN single point, 9 runs: from 14 s (6 atoms, 192 k-points, light settings) to 39 s (12 atoms, 96 k-points, spin-polarised, light settings) on 4 vCPUs, summing to 4.0 min.", "r²SCAN single point, 2 runs (12 atoms, 96 k-points, spin-polarised, light settings): 14 s each on 16 vCPUs (AMD EPYC).", "r²SCAN relaxation (6 atoms, 240 k-points, 6 steps): 33 s on 4 vCPUs (AMD EPYC).", "r²SCAN single point with band energies (6 atoms, 280 k-points, bands at 264 k-points): 11 s on 16 vCPUs (AMD EPYC).", "Together these used 30 vCPU-minutes."]}}